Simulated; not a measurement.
{"formula": "Co3Rh5", "space_group": "Cmmm", "property": "magnetocrystalline anisotropy and orbital moments", "method": {"name": "r²SCAN with spin–orbit coupling, in the projected form, by second variation, summed by tetrahedra, without the spins' canting", "program": "dft", "known_error": "On 20 ferromagnetic metals in our tests, given their measured structures and orders, it had the measured easy direction for 16 and the anisotropy constant within a factor of two for 10, but another order can reverse its sign. r²SCAN has no unique form for spins that can tilt. On 60 random magnets with small cells, in the DFT code but with smearing, older PAW data and coarser k-meshes, the spin–orbit part in its multicollinear form, which we trust less, differed from the projected form's by a median of 21%, and had the other sign for 6."}, "notes": ["The anisotropy field is 2K/M, the magnetic hardness is √(K/μ₀M²), and the bound on the energy product is for a coercivity as large as that field.", "The anisotropy is for 0 K, and includes the dipolar energy. We haven't tested the orbital moments against measurements.", "An element's sites are numbered as they come in the structure.", "The remaining notes are on the crystal's structure and ground state.", "r²SCAN puts the magnetic metals Cr, Fe and Co too low in energy beside many of their compounds, so one that has been made can seem unstable, most of all where that element is among its competing phases.", "r²SCAN can give a metal moments that are too large, or that the real one lacks, and can choose the wrong order."], "caution": "The crystal's structure or ground state is in some doubt; see the notes after the results.", "structure": {"cell": {"a": 7.371, "b": 7.553, "c": 3.736}, "sites": [["Co", "2a", 0, 0, 0], ["Co", "4j", 0, 0.2485, 0.5], ["Rh", "2b", 0.5, 0, 0], ["Rh", "4e", 0.25, 0.25, 0], ["Rh", "4h", 0.2424, 0, 0.5]], "relaxed_in": "r²SCAN", "starting_structure": "a calculated one from the Alexandria database"}, "values": {"anisotropy_constant_MJ_per_m3": 0.74, "anisotropy_energy_meV_per_magnetic_atom": 0.16, "easy_axis": "a", "hard_axis": "c", "direction_is_clear_of_the_k_point_error": true, "anisotropy_field_T": 1.7, "magnetic_hardness_parameter": 0.88, "bound_on_the_energy_product_kJ_per_m3": 239, "spin_magnetisation_T": 1.1, "orbital_moments_μB": {"spins along a": {"Co1": 0.093, "Co2": 0.091, "Rh1": 0.041, "Rh2": 0.046, "Rh3": 0.044}, "spins along b": {"Co1": 0.088, "Co2": 0.093, "Rh1": 0.039, "Rh2": 0.058, "Rh3": 0.049}}}, "ground_state": {"method": "r²SCAN", "program": "dft", "energy_above_hull_meV_per_atom": 57, "magnetic_order": "ferromagnetic"}, "notes_on_the_results": {"notes": ["Spin–orbit coupling is added to the collinear state by second variation. In r²SCAN the spin moments within atomic spheres are Co1 2.18, Co2 2.26, Rh1 0.62, Rh2 0.74, Rh3 0.72 μB. The magnetic atoms are taken to be those of Co1 and Co2.", "The easiest direction is a. Spins along b cost 0.160 meV per magnetic atom more, and along c, the hardest, 0.181. The barrier between the first two is K = 0.74 MJ/m³, to within about 0.03 from the k-points and how they are summed.", "In meV per magnetic atom, the energy along b less that along a is made of +0.181 from spin–orbit coupling in second variation with smearing, −0.013 from removing the smearing and −0.008 from the dipolar fields between the atoms (without a sample's shape). Half the change in each element's spin–orbit energy is Co −0.171, Rh +0.341. That splits what two elements cause together equally between them, and would add up to the first part if second order were exact.", "Orbital moments are means over a site's atoms, projected on orthogonalised (Löwdin) atomic orbitals, in second variation, and positive where parallel to the atom's spin.", "The dipolar part is summed over the spin density of the run without spin–orbit coupling. It leaves out each atom's field on itself, taking an atom to be all the points that lie nearest to it.", "In its projected form, r²SCAN sees the spin density only along the direction that is being tested, so a tilt of the spins away from that direction has no exchange field. Symmetry lets the spins cant when they lie along some of these directions. The projected form leaves out the energy of that canting, which can exceed the whole anisotropy, and reverse its sign.", "The finest k-mesh has 11,664 points. The directions' energies are summed on it by tetrahedra, which have no smearing but converge more slowly with the k-mesh. The density, the spin and orbital moments and the elements' shares have a Gaussian smearing of 0.1 eV. The PAW data and the cutoff, of 561 eV, are the defaults of the DFT code.", "The remaining notes are on the crystal's structure and ground state.", "The ground state leaves out spin–orbit coupling, which is strong on Rh, and can change or remove the moments, and with them the order and any gap."]}, "run_times": {"this_property": ["r²SCAN single point (8 atoms, 432 k-points, spin-polarised): 42 s on 4 vCPUs (Intel Xeon).", "NumPy and SciPy, dipolar sum over the spin density: 4 s on 4 vCPUs (Intel Xeon).", "r²SCAN single point with force-theorem magnetic anisotropy, continued from the converged state, 2 runs (8 atoms, 432 k-points, spin-polarised): 5.7 min (3,456-point k-mesh for the non-self-consistent bands) and 13 min (11,664-point k-mesh for the non-self-consistent bands) on 4 vCPUs (Intel Xeon).", "Together these used 78 vCPU-minutes."]}}